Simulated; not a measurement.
{"formula": "CdZnTe2", "space_group": "P-4m2", "property": "self-trapping of a carrier as a small polaron", "of": {"carrier": "hole"}, "method": {"name": "r²SCAN+rVV10 supercell at one k-point, searched from several distortions in PBEsol, with the carrier's self-interaction avoided by taking its energy from an orbital of the distorted, neutral cell and its forces from a run with a twentieth of it", "program": "VASP 6.6.1, with our DFT code for the permittivities", "known_error": "In 34 cases in oxides and halides, of which only three were free holes, it agreed with measurement on whether a carrier traps itself."}, "notes": ["A starting distortion around a single atom was calculated for Te, and for no other element.", "The values leave out spin–orbit coupling.", "The remaining notes are on the crystal's structure and ground state.", "The gap in r²SCAN+rVV10 is typically 20 to 30% too narrow, by our tests.", "With spin–orbit coupling a gap in r²SCAN+rVV10 is usually too narrow, so it needn't be nearer the real one than the gap without."], "structure": {"cell": {"a": 4.436, "c": 6.346}, "sites": [["Cd", "1a", 0, 0, 0], ["Zn", "1c", 0.5, 0.5, 0.5], ["Te", "2g", 0, 0.5, 0.2705]], "relaxed_in": "r²SCAN+rVV10", "starting_structure": "an ordered model of a disordered alloy, made by putting other elements into a structure from the Materials Project or the Crystallography Open Database and relaxing it with the learned potential PET-OMat"}, "values": {"trapping_energy_eV": 0.0}, "ground_state": {"method": "r²SCAN+rVV10", "program": "our DFT code", "energy_above_hull_meV_per_atom": 12, "magnetic_order": "none"}, "notes_on_the_results": {"notes": ["The supercell has 48 atoms, and its images lie 11.8 Å apart. In that cell, at one mean-value k-point, away from Γ, VASP relaxed three starting distortions with PBEsol, in which none bound the hole, and then the likeliest of them with r²SCAN+rVV10. In r²SCAN+rVV10, at that k-point, the undistorted cell's highest filled orbital is 81% on Te, 11% on Cd and 8% on Zn, counting only what lies within spheres about the atoms.", "No self-trapped hole was found. From the likeliest starting structure it spread too far to count as localised in both functionals, even when the forces that it exerts on the atoms were artificially increased. So the trapping energy is given as 0. A large polaron, wider than the cell, isn't ruled out.", "The remaining notes are on the crystal's structure and ground state.", "Another structure of this formula, one from the Materials Project in space group I-42d, lies 8 meV per atom below the crystal."]}, "run_times": {"this_property": ["Our DFT code, r²SCAN single point, 2 runs (4 atoms): 5 s (72 k-points) and 7 s (294 k-points) on 4 vCPUs (AMD EPYC).", "Our DFT code, r²SCAN single point with band energies, 2 runs (4 atoms, 72 k-points): 4 s (bands at 13 k-points) and 10 s (bands at 66 k-points) on 4 vCPUs (AMD EPYC).", "Our DFT code, r²SCAN DFPT Γ-point phonons, permittivity and Born charges with their ground state (4 atoms, 245 k-points, 700-point k-mesh for the density and further k-points of its own for the field's response): 1.8 min on 4 vCPUs (Intel Xeon Platinum 8375C).", "pydefect, finite-size charge corrections: 1 s on 4 vCPUs (AMD EPYC)."]}}